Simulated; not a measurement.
{"material": "amorphous Zn₅₂Ga₂₈Sn₁₁Al₉ oxide", "family": "amorphous oxide semiconductors", "design": {"base": "Zn", "second": "Al", "second_percent": 9, "third": "Ga", "third_percent": 28, "fourth": "Sn", "fourth_percent": 11}, "nominal_atomic_percent": {"Al": 3.92, "Ga": 12.2, "O": 56.43, "Sn": 4.79, "Zn": 22.66}, "method": "One cell of this glass, which learned potentials quenched from the melt and DFT then relaxed. One cell's values scatter about the glass's. Springs kept the hot anions from pairing. So fast a quench leaves more disorder than a real glass has, and the composition may really crystallise or unmix. VASP then calculated the cells in r²SCAN+rVV10 at one k-point, without spin. A cell counts as relaxed if no force is over 0.15 eV/Å. A learned potential proposes how the ions follow a strain or a field, and directions in which it slides are pinned. That can leave one cell's modulus a fifth too high. The moduli are Voigt's averages, an upper bound. Neighbours are counted within 1.32 times the cation's usual distance to its three nearest anions, and their means are over the cations. The mean bond length averages each kind of bond's median. The formation energy is from the elements' crystals and molecules, whose runs had their own cutoff and k-meshes, with no correction. The electrons' responses are plain r²SCAN's. ε∞ is from our DFT code, by perturbation theory on a 3×3×3 mesh, with the cells as VASP had relaxed them. The ions' part of κ is VASP's, with Born charges from a finite field at one k-point. The spectrum is VASP's, of independent electrons on a 3×3×3 mesh, with the empty bands raised by HSE06's shift. Tauc's line is fitted where α is 30,000 to 200,000 per cm, and no gap is given where it ends well below the cells' lowest transitions. The index is at 633 nm, from our DFT code's ε∞, with that spectrum's dispersion.", "check_against_measurements": {"summary": "Against measurements on dense films and bulk glasses of oxides and oxynitrides, this method's mean error, and its root-mean-square error in a change, were: density 1% low and 5% (45 cases); Young's modulus 18% low and 21% (29 cases); index 1% high and 3% (34 cases); dielectric constant κ 3% low and 37% (76 cases); Tauc gap 13% low and 23% (31 cases, and 1 with no value). Over amorphous materials of all sorts, they were 1% high and 2% for 50 bond lengths, and 1% high and 13% for 53 coordination numbers. No formation energy or thermal conductivity was compared. Those cases had ε∞ from VASP's finite field at one k-point, so the index and κ with our DFT code's ε∞ haven't been compared with measurements.", "properties": {"density": {"bar": "met", "least_change_taken_as_resolved": "12%"}, "Young's modulus": {"bar": "missed, with an error in a change of 21% (23% among films), against a bar of 11% and 64% for predicting no change", "least_change_taken_as_resolved": "26%"}, "refractive index": {"bar": "missed, with an error in a change of 4.1% among films, against a bar of 3.5% and 19% for predicting no change", "least_change_taken_as_resolved": "7%"}, "dielectric constant κ": {"bar": "missed, with an error in a change of 37% (45% among films), against a bar of 15% and 90% for predicting no change", "least_change_taken_as_resolved": "57%"}, "mean bond length": {"bar": "missed, with an error in a change of 2.7% among films, against a bar of 2% and 22% for predicting no change", "least_change_taken_as_resolved": "4%"}, "mean coordination number": {"bar": "missed, with an error in a change of 13% (15% among films), against a bar of 10% and 69% for predicting no change", "least_change_taken_as_resolved": "17%"}}}, "atoms_in_the_cell": {"Al": 4, "Ga": 12, "O": 57, "Sn": 5, "Zn": 23}, "density_g_per_cm3": 5.531, "youngs_modulus_gpa": 114.31, "mean_coordination": 4.523, "mean_bond_length_angstrom": 1.957, "formation_energy_ev_per_atom": -1.889, "static_dielectric_constant": 13.279, "refractive_index": 2.014, "bulk_modulus_gpa": 94.234, "shear_modulus_gpa": 44.039, "electronic_dielectric_constant": 3.896, "hse06_gap_between_levels_at_gamma_ev": 2.809, "failures": [], "structure_from_the_learned_potential": {"cubic_cell_side_angstrom": 10.63, "positions_angstrom": {"Al": [[5.004, 5.812, 5.785], [2.23, 5.349, 5.98], [3.091, 0.632, 6.129], [10.415, 2.324, 8.861]], "Ga": [[0.989, 8.848, 1.994], [0.023, 7.203, 7.462], [1.714, 0.915, 0.921], [3.469, 0.185, 3.236], [10.498, 0.573, 3.385], [8.942, 5.169, 9.119], [8.163, 9.647, 8.313], [7.554, 5.801, 3.76], [9.484, 6.301, 1.381], [2.745, 5.439, 8.969], [4.881, 10.391, 8.596], [9.584, 1.411, 6.426]], "O": [[6.61, 6.943, 9.834], [6.013, 2.395, 5.726], [9.887, 1.737, 4.663], [9.826, 7.929, 2.151], [6.981, 1.577, 0.496], [3.832, 6.945, 9.187], [6.368, 9.314, 8.04], [5.644, 1.626, 8.392], [1.554, 5.752, 7.595], [2.532, 10.067, 1.832], [8.608, 4.582, 4.718], [1.031, 1.741, 2.498], [2.886, 4.282, 2.657], [10.369, 4.017, 9.313], [3.302, 6.754, 5.537], [3.433, 1.671, 0.352], [5.865, 7.322, 6.334], [7.94, 5.445, 1.975], [4.087, 6.591, 1.693], [7.581, 4.09, 9.806], [8.254, 0.369, 7.064], [9.271, 2.738, 1.43], [0.576, 9.556, 3.8], [0.529, 7.306, 5.642], [0.386, 1.206, 7.58], [8.82, 0.135, 2.608], [2.952, 10.26, 8.948], [4.601, 10.458, 6.606], [4.965, 0.928, 2.624], [7.068, 3.044, 3.08], [6.062, 4.799, 6.976], [3.904, 9.113, 4.07], [0.819, 8.388, 8.665], [6.677, 10.29, 4.659], [9.468, 6.582, 10.204], [2.873, 1.334, 4.537], [9.035, 1.429, 9.457], [9.081, 8.365, 7.399], [1.048, 2.015, 10.134], [9.071, 3.065, 7.09], [5.183, 9.792, 10.352], [8.141, 7.431, 4.471], [9.263, 5.835, 7.366], [3.769, 4.453, 5.972], [2.006, 9.858, 6.168], [1.533, 7.714, 0.563], [1.744, 7.41, 3.166], [3.864, 3.937, 8.921], [0.184, 10.288, 0.731], [2.233, 4.877, 0.045], [0.233, 5.157, 1.866], [1.106, 4.303, 5.147], [5.397, 4.284, 1.033], [5.757, 5.652, 4.158], [3.081, 1.984, 7.235], [6.52, 8.423, 2.071], [8.459, 9.529, 10.184]], "Sn": [[7.312, 3.555, 1.149], [4.745, 3.185, 7.239], [8.917, 0.677, 0.674], [2.099, 6.004, 1.738], [2.169, 8.316, 4.923]], "Zn": [[3.679, 3.554, 0.429], [5.427, 9.031, 5.497], [5.605, 7.431, 8.303], [10.233, 8.43, 10.223], [10.019, 7.787, 4.117], [7.288, 2.23, 9.148], [6.25, 1.502, 3.872], [6.477, 0.627, 6.431], [4.705, 4.831, 2.831], [1.924, 3.027, 3.855], [0.303, 3.699, 0.552], [1.202, 10.111, 7.926], [5.17, 0.741, 0.762], [2.717, 8.467, 9.786], [7.636, 9.3, 3.307], [10.101, 4.476, 6.105], [7.434, 3.736, 6.088], [6.711, 8.621, 0.166], [7.869, 7.226, 6.444], [9.005, 3.058, 3.464], [5.26, 6.099, 0.162], [2.767, 1.757, 9.106], [4.751, 8.138, 2.57]]}}, "structure_relaxed_by_dft": {"cubic_cell_side_angstrom": 10.588, "positions_angstrom": {"Al": [[4.982, 5.822, 5.776], [2.214, 5.362, 5.954], [3.051, 0.626, 6.111], [10.354, 2.344, 8.8]], "Ga": [[0.988, 8.805, 1.984], [0.034, 7.181, 7.456], [1.722, 0.879, 0.856], [3.449, 0.195, 3.209], [10.478, 0.579, 3.357], [8.848, 5.171, 9.08], [8.15, 9.642, 8.284], [7.53, 5.81, 3.733], [9.437, 6.276, 1.368], [2.717, 5.385, 8.958], [4.829, 10.349, 8.583], [9.553, 1.414, 6.377]], "O": [[6.628, 6.842, 9.768], [6.001, 2.396, 5.71], [9.883, 1.77, 4.623], [9.783, 7.91, 2.137], [6.946, 1.536, 0.487], [3.844, 6.876, 9.173], [6.348, 9.3, 8.037], [5.595, 1.6, 8.36], [1.532, 5.71, 7.578], [2.54, 9.992, 1.801], [8.586, 4.592, 4.699], [1.054, 1.729, 2.444], [2.9, 4.228, 2.63], [10.297, 4.027, 9.28], [3.308, 6.77, 5.567], [3.432, 1.644, 0.345], [5.872, 7.314, 6.309], [7.884, 5.425, 1.942], [4.062, 6.557, 1.675], [7.52, 4.039, 9.76], [8.209, 0.393, 7.014], [9.228, 2.721, 1.416], [0.591, 9.516, 3.796], [0.566, 7.232, 5.635], [0.397, 1.23, 7.531], [8.798, 0.125, 2.603], [2.927, 10.247, 8.953], [4.553, 10.392, 6.575], [4.934, 0.972, 2.605], [7.04, 3.044, 3.078], [6.028, 4.8, 6.967], [3.889, 9.081, 4.031], [0.851, 8.357, 8.653], [6.656, 10.253, 4.632], [9.445, 6.571, 10.153], [2.83, 1.322, 4.518], [9.006, 1.394, 9.402], [9.09, 8.384, 7.35], [1.04, 2.025, 10.067], [9.046, 3.069, 7.071], [5.112, 9.651, 10.338], [8.141, 7.436, 4.443], [9.193, 5.839, 7.327], [3.751, 4.457, 5.919], [1.967, 9.823, 6.169], [1.542, 7.657, 0.566], [1.722, 7.351, 3.184], [3.82, 3.879, 8.874], [0.19, 10.229, 0.7], [2.199, 4.817, 0.071], [0.217, 5.129, 1.9], [1.105, 4.309, 5.104], [5.358, 4.252, 1.034], [5.74, 5.67, 4.16], [3.062, 1.992, 7.178], [6.509, 8.367, 2.067], [8.416, 9.481, 10.16]], "Sn": [[7.258, 3.517, 1.139], [4.72, 3.182, 7.184], [8.876, 0.662, 0.67], [2.079, 5.977, 1.741], [2.166, 8.306, 4.914]], "Zn": [[3.58, 3.493, 0.689], [5.396, 8.989, 5.439], [5.61, 7.404, 8.266], [10.208, 8.41, 10.19], [10.033, 7.702, 4.097], [7.255, 2.193, 9.081], [6.251, 1.485, 3.856], [6.416, 0.61, 6.42], [4.717, 4.849, 2.832], [1.903, 3.005, 3.855], [0.295, 3.682, 0.554], [1.196, 10.106, 7.951], [5.157, 0.675, 0.755], [2.757, 8.439, 9.78], [7.644, 9.234, 3.308], [10.069, 4.487, 6.083], [7.412, 3.748, 6.066], [6.708, 8.521, 0.157], [7.869, 7.22, 6.416], [8.99, 3.083, 3.437], [5.212, 6.019, 0.099], [2.787, 1.938, 9.072], [4.708, 8.147, 2.483]]}}, "run_times": ["r²SCAN response to a field in our DFT code, 4 runs (96 to 101 atoms): 25 to 32 s each on one H100."]}